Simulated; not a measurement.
{"molecule": "CH2=C=CH2", "what": "The cross section and rate for the ionisation of allene by electrons, with its polarisability, in the gas", "formula": "C3H4", "smiles": "C=C=C", "about": "Each species is calculated as one molecule in vacuum, in its lowest form found. Molecules are chosen to fill series, and some have never been made.", "series": ["The ions of unsaturated hydrocarbons, in the gas"], "method": {"structure": "The lowest form found of the neutral, a singlet, from starts that the learned potential OrbMol-v2 proposed. It was relaxed in ωB97X-D3(BJ), in PySCF.", "cross_section": "The binary-encounter-Bethe (BEB) model of Kim and Rudd (Phys. Rev. A 50, 3954), a formula with no fitted constant, on the binding and kinetic energies of Hartree–Fock orbitals from PySCF 2.15.1. Those are in def2-TZVP. The level with the largest share (100%) of the orbital that ωB97X-D3(BJ)'s ion lacks is moved to ωB97M-V's vertical ionisation energy, as is any that lies above that, and the others keep Hartree–Fock's energies, which are often too deep. The rates depend strongly on those levels, so they're rougher than the peak. It's the total over all the ions that a collision gives, but leaves out excitation followed by autoionisation. Orbitals of like energies are listed together.", "on_G₀W₀'s_levels": "The same sum, on ωB97X-D3(BJ)'s orbitals in that basis, with their binding energies from PySCF's G₀W₀ (density-fitted, by analytic continuation), and with no level moved. Each estimates a band of the photoelectron spectrum, without spin–orbit coupling, though beyond about 20 eV a real band often breaks up into satellites. Levels that DFT puts deeper than 40 eV only keep DFT's energies, and are marked so. A level's make-up is Löwdin's, in the free atoms' orbitals.", "dipole_and_polarisability": "ωB97M-V without its VV10 term, in PySCF, with all electrons in x2c-TZVPPall and diffuse functions. The polarisability is the electronic part alone, from the dipole in small static fields."}, "checks_against_measurements": ["On 13 measured peak cross sections of main-group molecules (etchants, CO2 and halides of Si, Ga, Ge and Sn), BEB on Hartree–Fock's levels is off by a mean of 1.54 Å² (20.6%), and it misses the limits that were set beforehand (20% in values, 50% in their differences, and 85% of those with the right sign). Its mean signed error is -9.8%, and its largest is 3.71 Å². Its differences between related molecules are 38% off, and 10 of the 11 that are clearly not zero have the right sign. On those 13, BEB on G₀W₀'s levels is off by 22.7%, and misses the limits too. On 7 more (alcohols, oxides of nitrogen and C2H2), which are too few to judge, the two are off by 12.5% and 20.6%, or 16.1% and 19.5% with a rough value for SiMe4.", "The rates, and the cross sections away from the peak, aren't checked.", "On 240 measured photoelectron bands up to 20 eV, of 50 small closed-shell molecules with no metal (matched in order), G₀W₀ is off by a mean of 0.24 eV (1.6%) and at most 1.0 eV, which passes the limit of 3% that was set beforehand. On 58 measured first bands of closed shells, many with heavy atoms, G₀W₀ is off by a mean of 0.15 eV (1.3%) and at most 0.5 eV, which passes the limit of 3% that was set beforehand. Radicals' aren't checked.", "On 16 measured polarisabilities (of hydrides, halides, three metallocenes and OsO4), ωB97M-V is off by a mean of 0.31 Å³ (3.6%), which passes the limit of 6% that was set beforehand, as do its trends. Its mean signed error is -2.2%, and its largest is 0.93 Å³. Its differences between related molecules are 11% off, and 23 of the 23 that are clearly not zero have the right sign."], "vertical_ionisation_energy_eV": {"ωB97M-V": 10.08, "PBE0-D3(BJ)": 10.04, "r²SCAN-D4": 9.97, "B2GP-PLYP-D3(BJ)": 10.17, "CCSD(T)": 10.31}, "Hartree–Fock_orbitals_[binding_eV,kinetic_eV,electrons]": [[10.3, 28.3, 4, "moved to the ionisation energy"], [16.6, 26.2, 4], [17.1, 37.3, 2], [19.4, 35.7, 2], [26.1, 41.4, 2], [29.3, 44.0, 2], [306.0, 435.8, 6]], "BEB_cross_section_Å²": {"12 eV": 0.543, "15 eV": 1.34, "20 eV": 2.71, "30 eV": 4.92, "50 eV": 6.75, "70 eV": 7.1, "100 eV": 6.86, "200 eV": 5.39, "500 eV": 3.13, "1000 eV": 1.89}, "its_peak": {"eV": 72, "Å²": 7.1}, "BEB_rate_coefficient_for_Maxwellian_electrons_m³_per_s": {"kT = 2 eV": {"value": 2.4e-16, "with_the_methods'_highest_and_lowest_ionisation_energies": [2.1e-16, 2.6e-16]}, "kT = 3 eV": {"value": 1.8e-15, "with_the_methods'_highest_and_lowest_ionisation_energies": [1.6e-15, 1.9e-15]}, "kT = 5 eV": {"value": 1e-14, "with_the_methods'_highest_and_lowest_ionisation_energies": [9.8e-15, 1.1e-14]}, "kT = 10 eV": {"value": 5.1e-14, "with_the_methods'_highest_and_lowest_ionisation_energies": [4.9e-14, 5.2e-14]}}, "on_G₀W₀'s_levels": {"G₀W₀_levels_[binding_eV,kinetic_eV,electrons,make-up]": [[10.3, 29.9, 4, "89% C 2p"], [15.5, 26.7, 4, "66% C 2p, 28% H 1s"], [15.7, 38.1, 2, "73% C 2p, 22% H 1s"], [17.8, 36.7, 2, "44% C 2p, 30% H 1s"], [22.9, 42.1, 2, "43% C 2s, 35% C 2p"], [25.3, 44.7, 2, "75% C 2s"], [279.8, 435.3, 6, "99% C 1s", "DFT's"]], "BEB_cross_section_Å²": {"12 eV": 0.435, "15 eV": 1.18, "20 eV": 2.78, "30 eV": 5.2, "50 eV": 7.14, "70 eV": 7.5, "100 eV": 7.25, "200 eV": 5.68, "500 eV": 3.3, "1000 eV": 1.99}, "its_peak": {"eV": 72, "Å²": 7.5}, "BEB_rate_coefficient_for_Maxwellian_electrons_m³_per_s": {"kT = 2 eV": 2e-16, "kT = 3 eV": 1.6e-15, "kT = 5 eV": 1e-14, "kT = 10 eV": 5.3e-14}, "agreement": "Its first level, at 10.32 eV, is 2% above ωB97M-V's vertical ionisation energy. Its peak is 6% above that on Hartree–Fock's levels, and its rate at kT = 3 eV is 8% below theirs."}, "in_ωB97M-V": {"dipole_moment_D": 0.0, "mean_polarisability_Å³": 6.09}, "atoms_in_ωB97X-D3(BJ)_Å": "C 0.000 0.000 0.000; C -1.018 -0.562 -0.587; C -2.036 -1.123 -1.173; H 0.052 0.069 1.081; H 0.821 0.411 -0.579; H -2.037 -2.186 -1.391; H -2.907 -0.542 -1.456", "run_times": ["ωB97X-D3(BJ) relaxations of a neutral species, with its vibrations, and its single points in four functionals and with spin–orbit coupling, and its ions at that structure, its Hartree–Fock orbitals and its dipole in small fields, in PySCF (7 atoms): 103 s on 4 vCPUs (AMD EPYC).", "ωB97X-D3(BJ) single points of a neutral and its cation, with the neutral's Hartree–Fock orbitals and G0W0 levels, in PySCF (7 atoms): 11 s on 4 vCPUs (AMD EPYC)."]}